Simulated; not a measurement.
{"formula": "K2PdSe10", "space_group": "Pbam", "property": "the gap in a hybrid whose share of exact exchange follows the crystal's screening", "method": {"name": "a dielectric-dependent hybrid, starting from the crystal as relaxed in r²SCAN+rVV10", "program": "dft", "run_in": "DD-r²SCANH with r²SCAN's spin–orbit coupling", "in_general": "DD-r²SCANH is r²SCAN with a share 1/ε∞ of exact exchange at every range. Elements beyond Ni bring spin–orbit coupling, except beside some lanthanides. Zero-point motion, narrowing wide gaps by up to 1 eV, is omitted. Allowing for both, over 39 solids (Riemelmoser et al., 2026, Nat. Commun. 17, 8323) its mean error was 0.1 eV for gaps under 4.5 eV and 0.4 above. HSE06 rivals it only below 2 eV. The DFT code gives the permittivity and the levels, and our own scripts find the band edges among them.", "caveats": ["This hybrid has no fitted number, but its authors chose r²SCAN as its base by agreement with measured band gaps, and this crystal may have been among those compared."]}, "caution": "Some of these results are doubtful; see the notes after them.", "structure": {"cell": {"a": 8.32, "b": 16.477, "c": 10.994}, "sites": [["K", "4g", 0.2234, 0.1222, 0], ["K", "4h", 0.2428, 0.387, 0.5], ["Pd", "4e", 0, 0, 0.2513], ["Se", "4g", 0.1443, 0.409, 0], ["Se", "4h", 0.1758, 0.1779, 0.5], ["Se", "8i", 0.0337, 0.8535, 0.2315], ["Se", "8i", 0.1539, 0.6516, 0.3318], ["Se", "8i", 0.2011, 0.3238, 0.1673], ["Se", "8i", 0.2085, 0.5167, 0.2701]], "relaxed_in": "r²SCAN+rVV10", "starting_structure": "a measured one from the Crystallography Open Database"}, "values": {"band_gap_by_DD-r²SCANH_in_eV": 1.78, "excess_of_the_least_direct_gap_over_the_band_gap_by_DD-r²SCANH_in_eV": null, "electronic_permittivity_by_r²SCAN": 7.2}, "notes_on_the_results": {"notes": ["The DFT code calculated the crystal as relaxed in r²SCAN+rVV10, with no atom moved, in the dielectric-dependent hybrid DD-r²SCANH, which here is r²SCAN with 13.9% exact exchange at every range.", "That share is the inverse of the electronic permittivity, which by perturbation theory in r²SCAN is 7.20, the mean of the principal values 7.10, 7.24 and 7.27.", "Band gap in DD-r²SCANH, with r²SCAN's change from spin–orbit coupling: 1.78 eV. Without the coupling the band gap is 1.78 eV, direct, at Γ.", "The hybrid's own run with the coupling didn't finish, so the change that the coupling makes is r²SCAN's. Where that change is large, the gap may be up to 0.2 eV too wide. Whether it is direct with the coupling isn't known."], "on_the_method": {"caveats": ["The hybrid's own run with the coupling didn't finish, so the change that the coupling makes is r²SCAN's. Where that change is large, the gap may be up to 0.2 eV too wide."]}}, "run_times": {"this_calculation": ["r²SCAN DFPT permittivity and Born charges with their ground state (52 atoms, 16 k-points, 32-point k-mesh for the density and further k-points of its own for the field's response): 19 min on 32 vCPUs (Intel Xeon).", "r²SCAN-based global hybrid single point with band energies (52 atoms, 4 k-points, bands at 2 k-points): 72 min on 32 vCPUs (AMD EPYC).", "r²SCAN+SOC single point with band energies (52 atoms, 4 k-points, with a search for the band edges over many further k-points): 2.1 min on 16 vCPUs (AMD EPYC).", "The DFT code, check of an input that wasn't run, unfinished: 91 s on 32 vCPUs (AMD EPYC).", "r²SCAN single point (52 atoms, 8 k-points): 50 s on 4 vCPUs (AMD EPYC).", "r²SCAN single point (52 atoms, 36 k-points): 45 s on 16 vCPUs (AMD EPYC).", "r²SCAN single point with band energies, 2 runs (52 atoms, 8 k-points): 35 s (bands at 4 k-points) and 71 s (bands at 33 k-points) on 16 vCPUs.", "Together these used 50 vCPU-hours."]}}